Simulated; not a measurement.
{"property": "capture of carriers at a defect's level", "host": "monoclinic HfO₂", "formula": "HfO2", "space_group": "P2_1/c", "defect": "Sc on a site of Hf next to an interstitial F", "symbol": "Sc_Hf–F_i", "level": "(0/-1)", "method": "Every value is calculated by DFT, and not measured, in our plane-wave PAW DFT code. Each is under its method's name: the screened hybrid HSE06; DD-r²SCAN, which is r²SCAN with a share of 1/ε∞ = 0.22 of unscreened exact exchange; the middle-range hybrid HISS; or plain r²SCAN, whose gap is too narrow. The cell has 144 sites, on r²SCAN's lattice, with one mean-value k-point and smooth cutoffs centred on 510 eV (HSE06 and HISS) and 570 eV (DD-r²SCAN and r²SCAN). Each charge's start came from a search of many sites, shapes and spins in r²SCAN and HSE06, on an earlier build. HSE06 relaxed those starts. To find two states that a downhill path joins, one charge's structure is then given the other charge and relaxed. Each method relaxed both states at those spins, and followed each along the line through the minima, with closed shells kept unpolarised. Lower electronic states were searched for at both minima's structures, and not at the other points. The points take a looser SCF tolerance than the default, which moved a test's energy by under 0.2 meV. Where the carrier leaves its orbital on the defect, the difference of the two curves is extended as a straight line. Levels have Kumagai and Oba's correction (Phys. Rev. B 89, 195205), and count from that method's own band edges. The ions beyond the cell are added, as a second vibration that a point charge displaces, to the relaxation energies, Huang–Rhys factors, light, barriers and cross-sections. Cross-sections follow Alkauskas, Yan and Van de Walle (Phys. Rev. B 90, 075202), on each method's anharmonic curves. All take HSE06's electron–phonon coupling with the bands within 26 meV of the edge, uncorrected for the cell's charge, and a point charge's Sommerfeld factor at HSE06's harmonic mean mass. That analysis is by our own code. There is no spin–orbit coupling, dispersion term, vibrational entropy or narrowing of the gap by vibrations.", "lab_check": {"result": "This kind missed most of the marks that were set before it was compared with measurements. Only its levels passed. The figures are HSE06's, mostly for Si, Ge and GaN, and no gate oxide or silicon nitride was checked.", "levels": "Passed in HSE06 and DD-r²SCAN, and missed in the other two. 55 of 57 were found, and missed by 0.13 eV on average (10% of the gap), and by up to 0.67. DD-r²SCAN's missed by 0.13, HISS's by 0.18 and r²SCAN's by 0.28. Differences within a host missed by 0.14 eV, which is 90% of their mean size, though those over 0.2 eV had the right sign in 93% of pairs. The only three in oxides (Ga₂O₃ and ZnO) were all about 0.4 eV too shallow (34 to 71% of their depth). HSE06's gaps of GaN and AlN are 8% too narrow, and the other hybrids' 5 to 16% too wide. Oxides' gaps may be further off.", "relaxation_energies": "Missed. 20 were too large by 0.17 eV on average (53% of the measured mean), as an offset and not a factor, and the other hybrids' were larger still. In GaN about 0.07 eV of that comes from how the measured ones are defined. Changes within a host were good to 28%, and those over 0.1 eV had the right sign in 96% of pairs. Ten phonon energies were 37% too low, largely as they leave out the ions beyond the cell.", "light": "Missed. All 16 energies were too low, by 0.45 eV on average (17%; DD-r²SCAN's missed by 12% and HISS's by 11%) and by up to 1.3 in ZnO, though changes over 0.2 eV within a host all had the right sign. Ten widths in GaN were within 11% on average, but their order was unreliable.", "cross_sections": "Missed badly. 30 of 44 got a value. The 16 that release under three times their relaxation energy were off by a median factor of 10, and by up to 10⁵. The other 14 were off by a median factor of about 6,000, and by up to 10¹⁰ or more, nearly all too low, as were all 7 at attractive centres.", "barriers": "Missed. The cross-sections' own had a value for only 11, which missed by 0.02 eV on average, or as much as their size. Of the 16 classical barriers on the curves, 8 were under 0.1 eV, and the rest were 0.12 to 2.3 eV. So a high barrier or a small cross-section here doesn't show that the real capture is slow."}, "known_error": "A random sample, of 69 levels of 25 defects, was repeated in HSE06 in a cell about twice as large, at one k-point. In gaps over 2 eV the levels moved by 0.3% of the gap on average, the relaxation energies by 1.5% of their mean and the barriers by 5% of theirs. In narrower gaps those were 1.3%, 7% and 27%, the last mostly in a few cases. Cross-sections typically moved under twofold, but at worst by over 10⁵ (in Ge). By the later, fuller set of those repeats, about one in nine distances between the minima, and one in seven Huang–Rhys factors, moved by 10% or more. Searching 26 crossings in all coordinates changed their barriers by about 20% of their mean, and lowered 5 by over 0.1 eV. In a small cell, VASP's HSE06 repeated 172 sums of the two relaxation energies to 0.3% of their mean in the wider gaps, and to 0.5% in the narrower. In one more it ended in another electronic state, and was 55% higher. A barrier that rests on an extended curve is rough. Searching 61 defects again, with three times the random moves, found a lower state at 7 of their 183 stable charges (4%).", "definitions": "Q is the mass-weighted distance along the straight line from the higher charge's minimum (x = 0) to the lower's (x = 1). A charge's relaxation energy is its energy at the other's structure above its own minimum. Its phonon energy is from the cell's curvature along Q about that minimum, and its Huang–Rhys factor counts the phonons in its relaxation. A barrier on the curves is the least classical energy at which the two states meet, with the carrier at its band's edge. Tunnelling or a crossing off the line can make a real activation energy far lower, and a repulsive centre's field adds to it. Marcus's is (released − λ)²/4λ, for the mean relaxation energy λ, where the two are within twofold. A capture is inverted if it releases more than the final charge's relaxation energy. Light's energies are vertical ones, between the level and that band's edge. They're given where they lie in the gap and both charges keep the carrier on the defect, and don't show that it glows. A width is at half height, for a Gaussian. It takes one vibration along the line for all those in the cell, and so is narrower than they would give wherever soft and stiff ones both take part. A cross-section is for direct capture by many phonons alone, into one final structure, and is the coefficient over √(3kT/m), with the density-of-states mass. It leaves out capture through excited or hydrogen-like states, other vibrations, Auger capture and light, so a real one can be far larger. The carrier is taken to be in its band, though many oxides trap holes by themselves. A host's atom between the sites, with an empty site beside it, has sometimes just swung aside by about 1 Å, with its bonds whole. A small v is a vacancy.", "notes_with_values_in_HSE06_unless_they_name_another_method": ["In this host HSE06 traps a hole with no defect, about 0.11 eV from its band's edge. So a defect binds one only by as much as its level is deeper than that.", "Some of these results are doubtful; see the notes after them."], "band_gap_eV": {"HSE06": 5.72, "DD-r²SCAN": 6.58, "HISS": 6.58, "r²SCAN": 4.59}, "level_above_valence_band_eV": {"HSE06": 2.63, "DD-r²SCAN": 2.91, "HISS": 3.2, "r²SCAN": 1.65}, "distance_between_the_minima_u½Å": {"HSE06": 6.4, "DD-r²SCAN": 6.44, "HISS": 6.42, "r²SCAN": 6.61}, "longest_move_of_an_atom_Å": {"HSE06": 0.97, "DD-r²SCAN": 0.99, "HISS": 1.01, "r²SCAN": 0.98}, "part_of_each_relaxation_energy_from_ions_beyond_the_cell_eV": 0.28, "states": [{"charge": 0, "net_spin_μB": 0, "structure_in_HSE06": "One F lies on a 3-fold site of O, with 1 Sc at 2.16 Å, 2 Hf at 2.17 to 2.22 Å and 5 O at 2.36 to 2.72 Å. One Sc lies on a 7-fold site of Hf, with 6 O at 2.05 to 2.25 Å and 1 F at 2.16 Å. One O lies 0.80 Å from a 3-fold site of O, with 1 O at 1.45 Å and 3 Hf at 2.15 to 2.38 Å.", "relaxation_energy_eV": {"HSE06": 2.89, "DD-r²SCAN": 3.01, "HISS": 3.44, "r²SCAN": 2.11}, "phonon_energy_meV": {"HSE06": 33, "DD-r²SCAN": 34, "HISS": 36, "r²SCAN": 31}, "Huang_Rhys_factor": {"HSE06": 81.0, "DD-r²SCAN": 84.0, "HISS": 91.0, "r²SCAN": 62.0}}, {"charge": -1, "net_spin_μB": 1, "structure_in_HSE06": "One O lies between the sites, with 5 O at 2.07 to 2.65 Å, 2 Hf at 2.14 to 2.17 Å, 1 F at 2.30 Å and 1 Sc at 2.43 Å. One F lies 0.83 Å from a 3-fold site of O, with 2 Hf at 2.16 to 2.23 Å, 1 Sc at 2.29 Å and 6 O at 2.30 to 2.61 Å. One Sc lies on a 7-fold site of Hf, with 7 O at 2.04 to 2.43 Å and 1 F at 2.29 Å.", "relaxation_is_a_rough_one_from_an_extended_curve_in": "HSE06, DD-r²SCAN, HISS and r²SCAN", "relaxation_energy_eV": {"HSE06": 4.3, "DD-r²SCAN": 4.35, "HISS": 4.67, "r²SCAN": 3.87}, "phonon_energy_meV": {"HSE06": 27, "DD-r²SCAN": 27, "HISS": 27, "r²SCAN": 26}, "Huang_Rhys_factor": {"HSE06": 150.0, "DD-r²SCAN": 150.0, "HISS": 160.0, "r²SCAN": 140.0}}], "electron_capture": {"reaction": "Sc_Hf–F_i(0) + e⁻ → Sc_Hf–F_i(-1)", "centre": "neutral", "energy_released_eV": {"HSE06": 3.08, "DD-r²SCAN": 3.67, "HISS": 3.37, "r²SCAN": 2.94}, "barrier_rests_on_an_extended_curve_in": "HSE06, DD-r²SCAN and r²SCAN", "barrier_on_the_curves_eV": {"DD-r²SCAN": 0.04, "r²SCAN": 0.07}, "Marcus's_barrier_eV": {"HSE06": 0.02, "DD-r²SCAN": 0.0, "HISS": 0.03, "r²SCAN": 0.0}, "direct_multiphonon_cross_section_at_300_K_cm²": {"HSE06": 7.1e-17, "DD-r²SCAN": 7.7e-16, "HISS": 3.9e-17, "r²SCAN": 2.4e-16}, "its_range_among_the_hybrids_in_decades": 1.3, "in_HSE06": {"coupling_eV_per_u½Å": 0.0068, "coupling_taken_at": "Sc_Hf–F_i(-1)", "Sommerfeld_factor_at_300_K": 1.0, "coefficient_at_300_K_cm³_per_s": 6.6e-10, "cross_section_cm²": {"150 K": 2e-17, "450 K": 1.3e-16}, "its_activation_energy_near_300_K_eV": 0.05}}, "hole_capture": {"reaction": "Sc_Hf–F_i(-1) + h⁺ → Sc_Hf–F_i(0)", "centre": "attractive", "energy_released_eV": {"HSE06": 2.63, "DD-r²SCAN": 2.91, "HISS": 3.2, "r²SCAN": 1.65}, "barrier_on_the_curves_eV": {"HSE06": 0.02, "DD-r²SCAN": 0.0, "HISS": 0.01}, "Marcus's_barrier_eV": {"HSE06": 0.06, "DD-r²SCAN": 0.04, "HISS": 0.04, "r²SCAN": 0.15}, "no_cross_section": "No usable electron–phonon coupling was obtained."}, "agreement_between_methods": {"the_level_lies": {"in the gap's lower half": "HSE06, DD-r²SCAN, HISS and r²SCAN"}, "the_lower_barrier_on_the_curves_is": {"the hole's": "HSE06 and HISS", "neither, within 0.05 eV or both too high": "DD-r²SCAN and r²SCAN"}, "the_electron's_capture_is": {"not inverted": "HSE06, DD-r²SCAN, HISS and r²SCAN"}, "the_hole's_capture_is": {"not inverted": "HSE06, DD-r²SCAN, HISS and r²SCAN"}, "range_of_λ_among_the_hybrids_as_percent_of_its_mean": 12}, "atoms_in_HSE06": {"orbital_that_takes_the_carrier": "By Löwdin's projections at x = 0.44 and one k-point, which can make like atoms differ, it has 47% on O1 (mostly p) and 42% on O2 (mostly p), and 1% on the half of the atoms that is furthest from the defect.", "bonds_and_near_distances_that_change_most_Å_from_0_to_-1": ["Hf4–O1 2.382 → 3.277", "O1–Sc1 3.080 → 2.433", "O2–O1 1.451 → 2.067", "Hf1–O2 2.258 → 2.100", "F1–Sc1 2.155 → 2.289", "Hf1–O9 2.148 → 2.278"], "columns": "atom | place at x = 0, in Å from the defect's middle | move to x = 1, in Å | moments at x = 0 and 1, in μB | Bader charges likewise", "nearest_atoms": ["O1 | -0.76 -0.49 1.42 | -0.22 0.65 -0.69 | 0.00 0.61 | -0.72 -0.94", "Sc1 | 1.23 0.88 -0.49 | -0.16 -0.06 0.09 | 0.00 0.00 | 2.19 2.20", "F1 | -0.47 -0.38 -0.92 | 0.18 -0.46 -0.31 | 0.00 0.00 | -0.81 -0.82", "O2 | -1.33 -1.55 2.23 | 0.18 0.18 -0.12 | 0.00 0.32 | -0.74 -1.17", "O3 | -0.07 2.27 0.28 | 0.07 0.17 -0.06 | 0.00 0.03 | -1.36 -1.33", "O4 | 2.73 1.97 -1.48 | -0.05 -0.03 0.03 | 0.00 0.00 | -1.40 -1.41", "Hf1 | -2.24 0.47 2.64 | 0.10 -0.04 -0.13 | 0.00 0.00 | 2.77 2.77", "O5 | 0.37 1.50 -2.37 | -0.04 -0.04 0.07 | 0.00 0.00 | -1.36 -1.36", "Hf2 | -1.33 0.45 -2.73 | 0.00 -0.04 -0.03 | 0.00 0.00 | 2.78 2.77", "O6 | 1.85 -0.65 0.93 | -0.06 -0.04 0.03 | 0.00 0.00 | -1.40 -1.41", "Hf3 | -1.84 -1.85 0.01 | 0.08 0.10 0.04 | 0.00 0.00 | 2.78 2.78", "O7 | 2.30 1.91 1.17 | -0.03 -0.03 0.02 | 0.00 0.00 | -1.41 -1.41", "O8 | 2.25 -0.72 -1.70 | 0.02 -0.03 0.01 | 0.00 0.00 | -1.40 -1.39", "Hf4 | 0.75 -2.19 2.13 | 0.00 -0.04 0.04 | 0.00 0.00 | 2.77 2.76", "O9 | -3.29 1.96 3.78 | 0.01 0.00 -0.02 | 0.00 0.00 | -1.40 -1.41"]}, "curves_in_HSE06": {"columns": "x | Q in u½Å | the cell's energy in eV above its own minimum, of Sc_Hf–F_i(0) | of Sc_Hf–F_i(-1). Brackets mark a point that the curve leaves out, as one charge's electrons are changing their state there or before it, and a dash one that wasn't obtained.", "points": ["-0.60 | -3.82 | 2.610 | (5.813)", "-0.45 | -2.90 | 1.421 | (4.633)", "-0.31 | -1.99 | 0.627 | (3.846)", "-0.17 | -1.08 | 0.170 | (3.396)", "0.00 | 0.00 | 0.000 | (3.231)", "0.11 | 0.71 | 0.063 | (3.100)", "0.22 | 1.42 | 0.235 | 2.400", "0.33 | 2.13 | 0.493 | 1.733", "0.44 | 2.84 | 0.812 | 1.174", "0.56 | 3.56 | 1.171 | 0.733", "0.67 | 4.27 | 1.545 | 0.403", "0.78 | 4.98 | 1.916 | 0.176", "0.89 | 5.69 | 2.272 | 0.043", "1.00 | 6.40 | 2.606 | 0.000", "1.20 | 7.67 | 3.161 | 0.137", "1.42 | 9.06 | (3.783) | 0.604", "1.63 | 10.43 | (4.558) | 1.398", "1.86 | 11.91 | – | 2.595"]}, "host_crystal": {"primitive_cell_Å": ["5.1136 0.0000 -0.0068", "0.0000 5.1816 0.0000", "-0.8647 0.0000 5.2237"], "supercell_matrix": [[-1, 2, -1], [1, 2, 1], [2, -1, -1]], "nearest_image_Å": 12.4, "means_over_directions_in_r²SCAN": {"optical_permittivity": 4.55, "static_permittivity": 17.6, "mean_longitudinal_optical_phonon_meV": 83}, "masses_of_one_band_and_valley_in_HSE06": {"electron": {"density_of_states": 1.6, "harmonic_mean": 1.3}, "hole": {"density_of_states": 3.1, "harmonic_mean": 2.7}}}, "notes_on_the_results": {"notes_with_values_in_HSE06_unless_they_name_another_method": ["The search for starts, in HSE06 or r²SCAN, met a state well under its own lowest Sc_Hf–F_i(0), at this charge or another, in which the host had rearranged further or another defect had formed. That state wasn't taken as a start.", "At the other charge's structure Sc_Hf–F_i(0) has a lower electronic state than the one whose values are given: by 0.13 eV in HSE06 (net spin 0 μB), 0.29 eV in DD-r²SCAN (net spin 0 μB), 0.40 eV in HISS (net spin 0 μB) and 0.24 eV in r²SCAN (net spin 0 μB).", "In Sc_Hf–F_i(0) an atom has taken another's site.", "The search for starts, in HSE06 or r²SCAN, met a state well under its own lowest Sc_Hf–F_i(-1), at this charge or another, in which the host had rearranged further or another defect had formed. That state wasn't taken as a start.", "When the search's Sc_Hf–F_i(0), which is 1.36 eV above the lowest, was given an electron, it relaxed to a state 4.47 eV above the lowest Sc_Hf–F_i(-1).", "In HSE06 and r²SCAN the carrier changes its orbital on the defect between the minima. The curves keep to one orbital, so barriers beyond that change are less sure.", "In HSE06, DD-r²SCAN, HISS and r²SCAN an atom moves by over 0.6 Å, so one straight vibration describes the change only roughly."]}, "run_times": ["HSE06 relaxation and search for lower electronic states in our DFT code, 4 runs (145 atoms): 31 to 53 s each on one H100.", "HSE06 in our DFT code: both charges' relaxations, the points of both curves, and the searches for lower electronic states (145 atoms): 364 s on one H100.", "HSE06 relaxation of the perfect supercell, and band edges in the primitive cell, in our DFT code (144 atoms): 19 s on one H200.", "HSE06 electron–phonon couplings with the band edges in our DFT code (145 atoms): 107 s on one H100.", "DD-r²SCAN in our DFT code: both charges' relaxations, the points of both curves, and the searches for lower electronic states (145 atoms): 498 s on one H100.", "DD-r²SCAN relaxation of the perfect supercell, and band edges in the primitive cell, in our DFT code (144 atoms): 26 s on one H200.", "HISS in our DFT code: both charges' relaxations, the points of both curves, and the searches for lower electronic states (145 atoms): 471 s on one H100.", "HISS relaxation of the perfect supercell, and band edges in the primitive cell, in our DFT code (144 atoms): 49 s on one H200.", "r²SCAN in our DFT code: both charges' relaxations, the points of both curves, and the searches for lower electronic states (145 atoms): 1,895 s on 32 vCPUs (Intel Xeon 6975P-C).", "r²SCAN relaxation of the perfect supercell, and band edges in the primitive cell, in our DFT code (144 atoms): 21 s on 32 vCPUs (AMD EPYC)."]}